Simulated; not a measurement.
{"formula": "RbK2CdBr5", "space_group": "I4/mcm", "property": "relaxed structure and formation energy", "method": {"name": "r²SCAN+rVV10", "program": "dft"}, "notes": ["A learned potential took the relaxation's first steps, and DFT finished it. No distortion of lower symmetry was looked for, except any that an order of spins or orbitals brings, so the crystal may be unstable against one.", "The hull is built from a list of measured and predicted phases of these elements, in the same method. Most of those were relaxed by a learned potential and then loosely by DFT, which in a few left the potential's cell as it was.", "A label such as Br1 counts that element's sites, in the structure's order.", "The formation energy is relative to bcc Rb, bcc K, hcp Cd and solid Br₂.", "Our list of phases has no other structure of this formula, so none was compared.", "The gap of a halide in r²SCAN+rVV10 is typically 25 to 35% too narrow, by our tests."], "values": {"formation_energy_eV_per_atom": -1.66, "energy_above_hull_meV_per_atom": 32, "cohesive_energy_eV_per_atom": 2.93, "band_gap_eV": 3.31, "gap_is_direct": false, "least_direct_gap_eV": 3.42, "density_g_per_cm3": 3.78, "volume_Å3_per_atom": 33.0, "magnetic_order": "none", "dimensions_of_bonding": 3, "is_polar": false, "nearest_neighbours_Å": {"Cd–Br": 2.58, "K–Br": 3.21, "Rb–Br": 3.69}, "neighbours": {"Rb": "10 Br (8 at 3.69 and 2 at 3.86 Å)", "K": "8 Br (2 at 3.21, 2 at 3.33 and 4 at 3.52 Å)", "Cd": "4 Br at 2.58 Å [CdBr₄ tetrahedron, angles 100 to 114°]", "Br1": "4 K at 3.33 Å and 2 Rb at 3.86 Å", "Br2": "1 Cd at 2.58 Å, 3 K (1 at 3.21 and 2 at 3.52 Å) and 2 Rb at 3.69 Å"}, "shortest_distances_of_other_pairs_Å": {"K–K": 3.79}, "lowest_mixture_of_other_formulas": [{"formula": "RbCdBr3", "space_group": "Pnma", "share_of_atoms": 0.556, "formation_energy_eV_per_atom": -1.463, "structure_is_from": "the Materials Project"}, {"formula": "KBr", "space_group": "Fm-3m", "share_of_atoms": 0.444, "formation_energy_eV_per_atom": -1.979, "structure_is_from": "the Materials Project"}], "energy_above_that_mixture_meV_per_atom": 32}, "structure": {"cell": {"a": 8.773, "c": 15.436}, "sites": [["Rb", "4a", 0, 0, 0.25], ["K", "8h", 0.1528, 0.6528, 0], ["Cd", "4b", 0, 0.5, 0.25], ["Br", "4c", 0, 0, 0], ["Br", "16l", 0.1598, 0.6598, 0.357]], "relaxed_in": "r²SCAN+rVV10", "before_relaxation": {"source": "a calculated one from the Alexandria database", "space_group": "I4/mcm", "cell": {"a": 9.116, "c": 15.877}, "sites": [["Rb", "4a", 0, 0, 0.25], ["K", "8h", 0.1605, 0.6605, 0], ["Cd", "4b", 0, 0.5, 0.25], ["Br", "4c", 0, 0, 0], ["Br", "16l", 0.1552, 0.6552, 0.3562]]}}, "notes_on_the_results": {"notes": ["No moments survive from a start with parallel spins.", "The band gap is indirect, from the zone-boundary point k = (0, 0, 1) to Γ. The least direct gap lies at Γ. Here k is in the reciprocal axes of the conventional cell."], "on_the_method": {"known_error": "On compounds with a large volume per atom in our tests, it missed measured formation enthalpies by 0.06 eV per atom and volumes by 1.7% on average. Its competing phases and elements may have used any of our builds. Put on one zero, their energies agreed within 0.13 meV per atom in nine of ten, but about one magnetic run in fifty ended in another state."}}, "run_times": {"relaxation_and_ground_state": ["The learned potential PET-MAD, first guess at the structure, which DFT may not use (18 atoms): 11 s on 4 vCPUs (AMD EPYC).", "r²SCAN+rVV10 single point, 2 runs (18 atoms): 21 s (75 k-points) and 22 s (16 k-points, spin-polarised) on 4 vCPUs (Intel Xeon).", "r²SCAN+rVV10 relaxation (18 atoms, 16 k-points, 5 steps): 11 s on 16 vCPUs (Intel Xeon).", "r²SCAN+rVV10 single point with band energies, 2 runs (18 atoms, 16 k-points): 8 s (bands at 12 k-points) and 26 s (bands at 38 k-points) on 16 vCPUs.", "r²SCAN+rVV10 single point with band energies (18 atoms, 16 k-points, bands at 6 k-points): 17 s on 4 vCPUs (Intel Xeon).", "Together these used 17 vCPU-minutes."]}}